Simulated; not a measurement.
{"formula": "Ba3Ga2N4", "space_group": "C2/c", "property": "effective masses", "method": {"name": "r²SCAN without spin–orbit coupling or phonons, as the bare bands' conductivity masses, averaged over each edge's carriers at 300 K", "program": "The DFT code and BoltzTraP2 26.3.1", "known_error": "In our tests against HSE06 with spin–orbit coupling, r²SCAN's mean masses were 8% off for the electrons of 12 semiconductors and 13% off for the holes of nine, which were mostly too light."}, "notes": ["A carrier's mass is the harmonic mean over directions.", "The distance to the next band is the least at one k-point, among the states within 0.1 eV of the edge.", "Coordinates of k are in the reciprocal axes of the conventional cell.", "The remaining notes are on the crystal's structure and ground state.", "The gap in r²SCAN is typically 20 to 30% too narrow, by our tests."], "caution": "Some of these results are doubtful; see the notes after them.", "values": {"electron_mass_mₑ": 1.0, "electron_masses_by_direction_mₑ": {"at 5° from the normal to the bc plane": 0.69, "at 5° from c": 1.1, "along b": 1.8}, "electron_density_of_states_mass_mₑ": 1.2, "effective_density_of_conduction_states_at_300_K_per_cm3": 3.1e+19, "conduction_bottom_at": "Γ", "distance_to_the_next_conduction_band_eV": 0.17, "hole_mass_mₑ": 1.8, "hole_masses_by_direction_mₑ": {"at 15° from the normal to the bc plane": 1.1, "at 15° from c": 1.8, "along b": 5.1}, "hole_density_of_states_mass_mₑ": 4.2, "effective_density_of_valence_states_at_300_K_per_cm3": 2.2e+20, "valence_top_at": "near k = (0.33, 0, −0.5)", "distance_to_the_next_valence_band_eV": 0.0}, "structure": {"cell": {"a": 12.019, "b": 9.069, "c": 5.94, "beta": 92.98}, "sites": [["Ba", "4e", 0, 0.1056, 0.25], ["Ba", "8f", 0.1267, 0.3654, 0.5727], ["Ga", "8f", 0.2081, 0.1181, 0.9289], ["N", "8f", 0.134, 0.3064, 0.0257], ["N", "8f", 0.1751, 0.0653, 0.6054]], "relaxed_in": "r²SCAN", "starting_structure": "a calculated one from the Alexandria database"}, "ground_state": {"method": "r²SCAN", "program": "dft", "energy_above_hull_meV_per_atom": 65, "magnetic_order": "none"}, "notes_on_the_results": {"notes": ["HSE06 puts the valence top at Γ, so the holes' masses may differ from these.", "The remaining notes are on the crystal's structure and ground state.", "The crystal lies 65 meV per atom above another structure of this formula, a measured one (COD 1005032) in space group Pnna."]}, "run_times": {"this_property": ["r²SCAN single point with band energies, 6 runs (18 atoms, 30 k-points): from 12 s (bands at 55 k-points) to 40 s (bands at 320 k-points) on 16 vCPUs (AMD EPYC), summing to 2.8 min.", "r²SCAN single point with band energies (18 atoms, 30 k-points, bands at 1 k-point): 11 s on 4 vCPUs (AMD EPYC).", "BoltzTraP2, band interpolation and Boltzmann transport (18 atoms, 9 bands, 725 irreducible k-points): 35 s on 4 vCPUs (AMD EPYC).", "Together these used 48 vCPU-minutes."]}}